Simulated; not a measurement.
{"formula": "ZrIrCu", "space_group": "Cmcm", "property": "optical response and colour of a metal", "method": {"name": "r²SCAN", "program": "dft", "known_error": "In our tests on 21 metals, its reflectance near 633 nm missed the measured one by 4 percentage points in the median, but by 19 to 28 in copper, TiN and AuAl₂, and in an earlier test by 38 in VN."}, "notes": ["The spectrum is that of independent particles, without local fields or spin–orbit coupling. The free electrons' damping isn't calculated, but taken as 0.1 eV. The transitions between bands are smeared by 0.1 eV, and their lifetimes, which would smooth peaks and dips, are left out.", "A reflectance is a flat surface's at normal incidence, and the colour is that of its mirror reflection in daylight. They and ε are means over polarisations. The film is free-standing and has that mean ε, and the sunlight is AM1.5G. The sphere is far smaller than the wavelength, and a value for a range is a mean over photon energy.", "r²SCAN puts the filled d bands of Cu too high, so any transitions from them begin too low, in a true metal by some tenths of an eV.", "The lowest plasmon is taken as the first energy at which ε₁ rises through zero with an ε₂ under 2, or under 5 if that zero is sharp. The strongest peak of energy loss can lie far higher. Over 8 eV ε₁ often grazes zero, so the plasmon can be many eV wide, and another zero could have counted. Its energy hasn't been tested against measurement."], "values": {"unscreened_plasma_energy_of_free_electrons_eV": 4.18, "least_unscreened_plasma_energy_over_polarisations_eV": 3.86, "polarisation_of_plasmon_and_onset": "along a", "lowest_plasmon_eV": 14.52, "interband_onset_eV": null, "reflectance_percent": {"450 nm": 49, "550 nm": 52, "633 nm": 56, "650 nm": 56}, "permittivity_at_633_nm": {"ε1": 0.13, "ε2": 21}, "interband_ε2": {"0.5 eV": 85, "0.75 eV": 47, "1 eV": 29, "1.25 eV": 21, "1.5 eV": 23, "2 eV": 20, "3 eV": 16, "5 eV": 10}, "colour_CIELAB": {"L*": 78, "a*": 2, "b*": 3, "C*": 4}, "sunlight_absorbed_by_an_opaque_piece_percent": 41, "daylight_through_a_10_nm_film_percent": 24, "width_of_hyperbolic_range_eV": 0.0, "absorption_of_a_small_sphere_in_water_um2_per_um3": {"400 to 700 nm": 14, "700 to 1350 nm": 5.3}, "mean_interband_ε2_from_800_to_2500_nm": 36}, "structure": {"cell": {"a": 4.193, "b": 9.189, "c": 5.092}, "sites": [["Zr", "4c", 0, 0.2885, 0.25], ["Ir", "4c", 0, 0.5993, 0.25], ["Cu", "4a", 0, 0, 0]], "relaxed_in": "r²SCAN", "starting_structure": "a calculated one from the Alexandria database"}, "ground_state": {"method": "r²SCAN", "program": "dft", "energy_above_hull_meV_per_atom": 0, "magnetic_order": "none"}, "notes_on_the_results": {"notes": ["The free electrons' plasma energy is 4.18 eV (4.4 along a, 3.9 along b and 4.3 along c). The plasmon is given for light polarised along a, where the crystal conducts best. That polarisation's ε₁ first rises through zero at 2.09 eV, but with an ε₂ of 13 that is too damped to count as a plasmon. The lowest zero that is sharp, or has little loss, is the plasmon at 14.52 eV.", "For light polarised along a, the ε₂ of the transitions between bands is already over 1 at 0.3 eV, the lowest energy that is looked at, so no onset is given. A clear window, in which it stays under 1 just above the plasmon, is looked for only where the plasmon lies under 5 eV.", "At 633 nm, by axis, ε is −2.2 + 14i along a, 12 + 23i along b and −9.0 + 26i along c. Depending on the polarisation, it reflects 51% along a, 51% along b and 65% along c, a contrast of 14 points.", "The absorption of a small sphere of it in water has no strong, clear peak between 0.5 and 5 eV, but rises to 49 μm² per μm³ by 5 eV. The sphere's plasmon needs ε₁ near −3.5 and a small ε₂.", "From 1.05 eV to 2.76 eV, ε₁ is negative for one polarisation and positive for another, and that is the widest of several such stretches. But to count as hyperbolic it has to be larger in size than ε₂ in both, and no such range is 0.05 eV wide. Within that stretch it comes nearest at 1.51 eV, where ε is −9.5 + 18i along a, 9.3 + 17i along b and 4.0 + 35i along c."]}, "run_times": {"this_property": ["r²SCAN single point with independent-particle optics (6 atoms, 672 k-points, 336-point k-mesh for the optics, 99 bands, k·p interpolation between the k-points): 75 s on 4 vCPUs (AMD EPYC)."]}}